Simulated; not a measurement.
{"formula": "K3NaP2O6F2", "space_group": "P-3m1", "property": "elastic stiffness", "method": {"name": "r²SCAN, from the stresses under strains of about 1% with the atoms relaxed, at 0 K", "program": "dft", "known_error": "In our tests of r²SCAN on semiconductors and insulators without moments, the bulk modulus was typically 6% from the measured one (167 crystals), and the shear modulus 4%, mostly too high (57)."}, "notes": ["The constants are the independent ones, in Voigt's notation, with x along a and y in the plane of a and b.", "The first three moduli are a polycrystal's, as Hill's means of Reuss's and Voigt's bounds, and they give the sound speeds and the Debye temperature. The hydrostatic bulk modulus is a single crystal's, in the limit of zero pressure. The minimum conductivity is Cahill's estimate of what vibrations alone would carry in the same solid fully disordered, at high temperature, and isn't the crystal's.", "An elastically stable crystal can still have unstable vibrations.", "The remaining notes are on the crystal's structure and ground state.", "The gap in r²SCAN is typically 20 to 30% too narrow, by our tests."], "caution": "Some of these results are doubtful; see the notes after them.", "structure": {"cell": {"a": 5.73, "c": 7.351}, "sites": [["K", "1a", 0, 0, 0], ["K", "2d", "1/3", "2/3", 0.3317], ["Na", "1b", 0, 0, 0.5], ["P", "2d", "1/3", "2/3", 0.7554], ["O", "6i", 0.1857, 0.8143, 0.7062], ["F", "2d", "1/3", "2/3", 0.9771]], "relaxed_in": "r²SCAN", "starting_structure": "a measured one from the Crystallography Open Database"}, "values": {"bulk_modulus_GPa": 37.7, "shear_modulus_GPa": 17.5, "young_modulus_GPa": 45.5, "poisson_ratio": 0.3, "elastically_stable": true, "elastic_constants_GPa": {"C11": 73.9, "C12": 25.5, "C13": 14.4, "C33": 82.5, "C44": 9.4, "C14": -3.3}, "density_g_per_cm3": 2.67, "hydrostatic_bulk_modulus_GPa": 37.7, "bulk_modulus_bounds_GPa": [37.7, 37.7], "shear_modulus_bounds_GPa": [14.7, 20.3], "universal_anisotropy_index": 1.9, "bulk_over_shear_modulus": 2.15, "young_moduli_along_x_y_z_GPa": [61.9, 61.9, 78.3], "linear_compressibilities_along_x_y_z_per_TPa": [8.75, 8.75, 9.07], "longitudinal_sound_speed_km_per_s": 4.78, "transverse_sound_speed_km_per_s": 2.56, "mean_sound_speed_km_per_s": 2.86, "debye_temperature_K": 346, "minimum_lattice_thermal_conductivity_W_per_m_K": 0.91}, "ground_state": {"method": "r²SCAN", "program": "dft", "energy_above_hull_meV_per_atom": 0, "magnetic_order": "none"}, "notes_on_the_results": {"notes": ["The crystal is so anisotropic that its polycrystal's shear modulus, and what follows from that, is only a rough guide."]}, "run_times": {"this_property": ["r²SCAN relaxation in a fixed cell for the elastic constants, 5 runs (14 atoms, 100 k-points): from 6 s (2 steps) to 34 s (5 steps) on 4 vCPUs, summing to 1.9 min."]}}